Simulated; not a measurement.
{"formula": "BaPo(BO3)2", "space_group": "R-3", "property": "spin–orbit splittings at the band edges", "method": {"name": "r²SCAN with spin–orbit coupling", "program": "dft", "known_error": "In our tests on 11 semiconductors with no atom heavier than tellurium, r²SCAN's split-off energies were typically 5% under the measured ones (in Carrier and Wei, arXiv:cond-mat/0403409), while its gaps are usually too narrow, and its spin splittings have had only one test against measurement (Sakano et al., arXiv:1205.3005)."}, "notes": ["The bands, and so the gap, were made self-consistent with spin–orbit coupling, with no atom moved.", "The crystal has an inversion, which with time reversal keeps every level twofold, so no band's spins are split.", "Coordinates of k are in the reciprocal axes of the conventional cell.", "The remaining notes are on the crystal's structure and ground state.", "Nearly all the compounds of Po from which the hull is built are copies of like elements' compounds, so a missing competing phase is likelier than usual.", "Without spin–orbit coupling, the gap in r²SCAN of a compound of Pb, Bi or Po can be far wider than the real one, as it is in PbTe and Bi₂Te₃.", "With spin–orbit coupling a gap in r²SCAN is usually too narrow, so it needn't be nearer the real one than the gap without."], "values": {"r²SCAN_gap_without_the_coupling_eV": 3.94, "r²SCAN_gap_with_the_coupling_eV": 3.1, "valence_top_at": "zone-boundary point k = (0.5, 0, 0.5)", "conduction_bottom_at": "zone-boundary point k = (0.5, 0, 0.5)", "valence_spin_splitting_meV": 0, "valence_spin_splitting_coefficient_α_eV_Å": 0, "conduction_spin_splitting_meV": 0, "conduction_spin_splitting_coefficient_α_eV_Å": 0}, "structure": {"cell": {"a": 5.2, "c": 18.345}, "sites": [["Ba", "3a", 0, 0, 0], ["B", "6c", 0, 0, 0.2374], ["Po", "3b", 0, 0, 0.5], ["O", "18f", 0.0468, 0.2852, 0.24]], "relaxed_in": "r²SCAN", "starting_structure": "a guess, made by putting other elements into another crystal's structure, with its cell estimated from like compounds, by learned potentials and a fit to DFT's volumes"}, "ground_state": {"method": "r²SCAN", "program": "dft", "energy_above_hull_meV_per_atom": 20, "magnetic_order": "none"}, "notes_on_the_results": {"notes": ["Without the coupling, the conduction edge at the zone-boundary point k = (0.5, 0, 0.5) has three levels within 1.71 eV. With it, the second pair of levels there lies 2.04 eV higher than the first, and the third 2.94 eV higher. The closest fit to one threefold level has a split-off energy of 2.09 eV. That doesn't count as a value, since levels so far apart may be unrelated, and fit by chance.", "Without the coupling, the valence edge isn't a threefold level that lies clear of the other bands, so it gets no split-off energy."]}, "run_times": {"this_property": ["r²SCAN+SOC single point with band energies (10 atoms, 81 k-points, with a search for the band edges over many further k-points): 35 s on 16 vCPUs (Intel Xeon)."]}}